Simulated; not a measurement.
{"material": "Pb(111) on WSi₂(001) (molybdenum disilicide structure)", "family": "metal films on silicides and a germanide", "design": {"metal": "Pb(111)", "substrate": "WSi2(001)"}, "interface": "Pb(111) on WSi₂(001) (molybdenum disilicide structure)", "metal_structure": "fcc", "model": "A clean film on a clean face, at 0 K. It is strained to a common cell with at least six of its atoms to a layer, and never to a smaller one or a multiple of that, even where the two lattices match, so it usually meets the face at many different sites. The work of adhesion is the work to part them, or twice the metal's surface energy if that is less. The contact angle follows from it by the Young–Dupré equation.", "method": "r²SCAN+rVV10 with PAW at 450 eV, in the DFT code. The learned potential PET-MAD searched for the face's reconstruction and the film's placing, and DFT relaxed the lowest that it found, with the ceramic's lower half held and the film's outer layers rigid. There is no dipole correction. Each material's crystal and surface energy, and an insulator's band edges, were calculated once beforehand, and aren't among this design's timed runs.", "check_against_measurements": {"summary": "No measurement of wetting was found for these crystals, so the values are unchecked. On insulating oxides and halides, the same method's changes were 0.73 J/m² off, against 0.84 for predicting none.", "properties": {}}, "known_limit": "The work to part is the strained film's, while the metal's surface energy is the unstrained one. The contact angle, the cap on the work of adhesion and any interface energy therefore mix the two, and may be biased where the strain changes the film's area by over 5%, as it does in this cell. The size of that bias wasn't calculated.", "work_of_adhesion_J_per_m2": 0.93, "work_to_part_J_per_m2": 1.56, "work_to_part_before_sides_relax_J_per_m2": 1.8, "work_to_part_by_PET_MAD_J_per_m2": 1.0, "given_back_as_sides_relax_J_per_m2": {"film": 0.21, "ceramic": 0.03}, "contact_angle_degrees": 0, "metal_surface_energy_J_per_m2": 0.47, "ceramic_surface_energy_mean_of_both_faces_J_per_m2": 2.97, "first_layer_above_highest_ceramic_atom_angstrom": 2.23, "first_layer_to_nearest_ceramic_atom": {"Pb–Si": {"least_angstrom": 2.86, "mean_angstrom": 2.9, "film_atoms": 9, "film_atoms_near_the_least": 9, "near_means_within_angstrom": 0.35}, "Pb–W": {"least_angstrom": 3.27, "mean_angstrom": 3.64, "film_atoms": 9, "film_atoms_near_the_least": 5, "near_means_within_angstrom": 0.35}}, "in_the_top_angstrom_of_a_cell_of_the_bare_face": "1 Si", "area_angstrom2": 102.7, "film_principal_strains": [0.0566, 0.0167], "angle_as_laid_between_film_shortest_in_plane_bond_and_face_shortest_repeat_degrees": 0.0, "k_mesh": [4, 2, 1], "crystals": ["WSi₂ is indexed in I4/mmm, with a = 3.205 Å, c = 7.796 Å, as DFT relaxed it. It started from the Crystallography Open Database's entry 1532195, which PET-MAD relaxed first."], "structure_relaxed_by_PET_MAD": {"cell_angstrom": [[-6.411, 0.0, 0.0], [-3.205, -16.027, 0.0], [0.0, 0.0, 32.253]], "elements": ["Si", "Si", "Si", "Si", "Si", "Si", "Si", "Si", "Si", "Si", "W", "W", "W", "W", "W", "W", "W", "W", "W", "W", "Si", "Si", "Si", "Si", "Si", "Si", "Si", "Si", "Si", "Si", "Si", "Si", "Si", "Si", "Si", "Si", "Si", "Si", "Si", "Si", "W", "W", "W", "W", "W", "W", "W", "W", "W", "W", "Si", "Si", "Si", "Si", "Si", "Si", "Si", "Si", "Si", "Si", "Si", "Si", "Si", "Si", "Si", "Si", "Si", "Si", "Si", "Si", "W", "W", "W", "W", "W", "W", "W", "W", "W", "W", "Si", "Si", "Si", "Si", "Si", "Si", "Si", "Si", "Si", "Si", "Pb", "Pb", "Pb", "Pb", "Pb", "Pb", "Pb", "Pb", "Pb", "Pb", "Pb", "Pb", "Pb", "Pb", "Pb", "Pb", "Pb", "Pb", "Pb", "Pb", "Pb", "Pb", "Pb", "Pb", "Pb", "Pb", "Pb", "Pb", "Pb", "Pb", "Pb", "Pb", "Pb", "Pb", "Pb", "Pb"], "positions_angstrom": [[-4.808, -11.219, 5.5], [-4.808, -8.014, 5.5], [-4.808, -4.808, 5.5], [-4.808, -1.603, 5.5], [-8.014, -11.219, 5.5], [-1.603, -8.014, 5.5], [-1.603, -4.808, 5.5], [-1.603, -1.603, 5.5], [-4.808, -14.424, 5.5], [-8.014, -14.424, 5.5], [-6.411, -12.822, 6.761], [-6.411, -9.616, 6.761], [-6.411, -6.411, 6.761], [-6.411, -3.205, 6.761], [-3.206, -12.822, 6.761], [-3.206, -9.616, 6.761], [-3.206, -6.411, 6.761], [-3.206, -3.205, 6.761], [-3.206, 0.0, 6.761], [-0.0, 0.0, 6.761], [-4.808, -11.219, 8.028], [-4.808, -8.014, 8.028], [-4.808, -4.808, 8.028], [-4.808, -1.603, 8.028], [-8.014, -11.219, 8.028], [-8.014, -8.014, 8.028], [-1.603, -4.808, 8.028], [-1.603, -1.603, 8.028], [-4.808, -14.424, 8.028], [-8.014, -14.424, 8.028], [-6.411, -12.822, 9.328], [-6.411, -9.616, 9.328], [-6.411, -6.411, 9.328], [-6.411, -3.205, 9.328], [-3.205, -12.822, 9.328], [-3.205, -9.616, 9.328], [-3.205, -6.411, 9.328], [-3.205, -3.205, 9.328], [-3.205, 0.0, 9.328], [0.0, 0.0, 9.328], [-4.808, -11.219, 10.631], [-4.808, -8.014, 10.631], [-4.808, -4.808, 10.631], [-4.808, -1.603, 10.631], [-8.014, -11.219, 10.631], [-1.603, -8.014, 10.631], [-1.603, -4.808, 10.631], [-1.603, -1.603, 10.631], [-4.808, -14.424, 10.631], [-8.014, -14.424, 10.631], [-6.409, -12.819, 11.925], [-6.409, -9.614, 11.927], [-6.409, -6.411, 11.929], [-6.409, -3.207, 11.927], [-3.203, -12.822, 11.921], [-3.203, -9.616, 11.924], [-3.203, -6.411, 11.926], [-3.203, -3.206, 11.924], [-3.203, 0.001, 11.922], [0.002, -0.002, 11.925], [-4.813, -11.219, 13.239], [-4.816, -8.014, 13.246], [-4.816, -4.808, 13.246], [-4.812, -1.604, 13.237], [-8.004, -11.219, 13.24], [-1.591, -8.014, 13.248], [-1.591, -4.808, 13.248], [-1.595, -1.603, 13.238], [-4.807, -14.425, 13.232], [-8.011, -14.425, 13.232], [-6.41, -12.82, 14.508], [-6.41, -9.618, 14.538], [-6.41, -6.41, 14.55], [-6.41, -3.202, 14.535], [-3.204, -12.828, 14.478], [-3.205, -9.622, 14.474], [-3.204, -6.41, 14.475], [-3.204, -3.199, 14.475], [-3.204, 0.008, 14.482], [0.002, -0.001, 14.502], [-4.773, -11.237, 15.795], [-4.774, -8.023, 15.803], [-4.774, -4.796, 15.802], [-4.775, -1.585, 15.792], [-8.042, -11.237, 15.798], [-1.632, -8.023, 15.809], [-1.633, -4.797, 15.81], [-1.629, -1.584, 15.796], [-4.8, -14.425, 15.786], [-8.012, -14.426, 15.786], [-6.406, -6.382, 17.883], [-9.617, -4.632, 18.308], [-6.406, -2.867, 17.911], [-6.406, -9.894, 17.898], [-9.616, -8.135, 18.306], [-6.397, -13.51, 18.11], [-9.612, -11.646, 18.287], [-12.818, -17.142, 18.278], [-9.599, -15.27, 18.135], [-8.502, -6.385, 21.115], [-5.347, -4.62, 21.124], [-8.498, -2.814, 21.111], [-8.5, -9.953, 21.112], [-5.346, -8.166, 21.125], [-8.529, -13.538, 21.076], [-11.761, -11.709, 21.098], [-8.552, -17.1, 21.094], [-11.736, -15.262, 21.077], [-10.575, -6.378, 23.893], [-7.37, -4.597, 23.893], [-4.165, -2.816, 23.893], [-10.575, -9.94, 23.893], [-7.37, -8.159, 23.893], [-10.575, -13.501, 23.893], [-7.37, -11.72, 23.893], [-10.575, -17.063, 23.893], [-7.37, -15.282, 23.893], [-6.302, -6.378, 26.753], [-9.507, -4.597, 26.753], [-6.302, -2.816, 26.753], [-6.302, -9.94, 26.753], [-9.507, -8.159, 26.753], [-6.302, -13.501, 26.753], [-9.507, -11.72, 26.753], [-12.712, -17.063, 26.753], [-9.507, -15.282, 26.753]]}, "structure_relaxed_by_DFT": {"cell_angstrom": [[-6.411, 0.0, 0.0], [-3.205, -16.027, 0.0], [0.0, 0.0, 32.253]], "elements": ["Si", "Si", "Si", "Si", "Si", "Si", "Si", "Si", "Si", "Si", "W", "W", "W", "W", "W", "W", "W", "W", "W", "W", "Si", "Si", "Si", "Si", "Si", "Si", "Si", "Si", "Si", "Si", "Si", "Si", "Si", "Si", "Si", "Si", "Si", "Si", "Si", "Si", "W", "W", "W", "W", "W", "W", "W", "W", "W", "W", "Si", "Si", "Si", "Si", "Si", "Si", "Si", "Si", "Si", "Si", "Si", "Si", "Si", "Si", "Si", "Si", "Si", "Si", "Si", "Si", "W", "W", "W", "W", "W", "W", "W", "W", "W", "W", "Si", "Si", "Si", "Si", "Si", "Si", "Si", "Si", "Si", "Si", "Pb", "Pb", "Pb", "Pb", "Pb", "Pb", "Pb", "Pb", "Pb", "Pb", "Pb", "Pb", "Pb", "Pb", "Pb", "Pb", "Pb", "Pb", "Pb", "Pb", "Pb", "Pb", "Pb", "Pb", "Pb", "Pb", "Pb", "Pb", "Pb", "Pb", "Pb", "Pb", "Pb", "Pb", "Pb", "Pb"], "positions_angstrom": [[-4.808, -11.219, 5.5], [-4.808, -8.014, 5.5], [-4.808, -4.808, 5.5], [-4.808, -1.603, 5.5], [-8.014, -11.219, 5.5], [-1.603, -8.014, 5.5], [-1.603, -4.808, 5.5], [-1.603, -1.603, 5.5], [-4.808, -14.424, 5.5], [-8.014, -14.424, 5.5], [-6.411, -12.822, 6.761], [-6.411, -9.616, 6.761], [-6.411, -6.411, 6.761], [-6.411, -3.205, 6.761], [-3.206, -12.822, 6.761], [-3.206, -9.616, 6.761], [-3.206, -6.411, 6.761], [-3.206, -3.205, 6.761], [-3.206, 0.0, 6.761], [-0.0, 0.0, 6.761], [-4.808, -11.219, 8.028], [-4.808, -8.014, 8.028], [-4.808, -4.808, 8.028], [-4.808, -1.603, 8.028], [-8.014, -11.219, 8.028], [-8.014, -8.014, 8.028], [-1.603, -4.808, 8.028], [-1.603, -1.603, 8.028], [-4.808, -14.424, 8.028], [-8.014, -14.424, 8.028], [-6.411, -12.822, 9.328], [-6.411, -9.616, 9.328], [-6.411, -6.411, 9.328], [-6.411, -3.205, 9.328], [-3.205, -12.822, 9.328], [-3.205, -9.616, 9.328], [-3.205, -6.411, 9.328], [-3.205, -3.205, 9.328], [-3.205, 0.0, 9.328], [0.0, 0.0, 9.328], [-4.808, -11.219, 10.631], [-4.808, -8.014, 10.631], [-4.808, -4.808, 10.631], [-4.808, -1.603, 10.631], [-8.014, -11.219, 10.631], [-1.603, -8.014, 10.631], [-1.603, -4.808, 10.631], [-1.603, -1.603, 10.631], [-4.808, -14.424, 10.631], [-8.014, -14.424, 10.631], [-6.411, -12.821, 11.939], [-6.411, -9.615, 11.944], [-6.41, -6.411, 11.945], [-6.411, -3.206, 11.943], [-3.206, -12.819, 11.935], [-3.205, -9.614, 11.939], [-3.204, -6.411, 11.941], [-3.205, -3.208, 11.938], [-3.206, -0.003, 11.935], [-0.0, -0.0, 11.938], [-4.814, -11.219, 13.244], [-4.814, -8.014, 13.251], [-4.815, -4.807, 13.251], [-4.814, -1.603, 13.243], [-8.006, -11.219, 13.245], [-1.592, -8.014, 13.252], [-1.592, -4.808, 13.25], [-1.597, -1.603, 13.242], [-4.809, -14.425, 13.235], [-8.013, -14.424, 13.236], [-6.413, -12.836, 14.537], [-6.41, -9.628, 14.572], [-6.41, -6.41, 14.58], [-6.412, -3.192, 14.569], [-3.205, -12.819, 14.488], [-3.201, -9.617, 14.484], [-3.2, -6.411, 14.483], [-3.202, -3.206, 14.482], [-3.206, -0.005, 14.49], [-0.002, 0.012, 14.528], [-4.78, -11.249, 15.809], [-4.783, -8.025, 15.817], [-4.782, -4.79, 15.817], [-4.781, -1.572, 15.81], [-8.041, -11.246, 15.819], [-1.623, -8.026, 15.827], [-1.627, -4.796, 15.825], [-1.636, -1.579, 15.814], [-4.809, -14.431, 15.799], [-8.021, -14.426, 15.802], [-6.395, -6.388, 17.852], [-9.647, -4.632, 18.235], [-6.414, -2.85, 17.881], [-6.398, -9.916, 17.871], [-9.643, -8.138, 18.236], [-6.422, -13.521, 17.993], [-9.645, -11.659, 18.192], [-12.853, -17.128, 18.178], [-9.636, -15.261, 18.035], [-8.383, -6.387, 21.071], [-5.375, -4.66, 21.096], [-8.407, -2.763, 21.061], [-8.407, -10.014, 21.062], [-5.376, -8.168, 21.097], [-8.438, -13.612, 21.052], [-11.737, -11.684, 21.092], [-8.526, -17.159, 21.08], [-11.644, -15.21, 21.061], [-10.596, -6.372, 23.76], [-7.391, -4.591, 23.76], [-4.186, -2.81, 23.76], [-10.596, -9.934, 23.76], [-7.391, -8.153, 23.76], [-10.596, -13.495, 23.76], [-7.391, -11.714, 23.76], [-10.596, -17.057, 23.76], [-7.391, -15.276, 23.76], [-6.323, -6.372, 26.62], [-9.528, -4.591, 26.62], [-6.323, -2.81, 26.62], [-6.323, -9.934, 26.62], [-9.528, -8.153, 26.62], [-6.323, -13.495, 26.62], [-9.528, -11.714, 26.62], [-12.733, -17.057, 26.62], [-9.528, -15.276, 26.62]]}, "work_of_adhesion_is_capped": "The calculated work to part is larger than the metal's own work of cohesion, so the work of adhesion is the latter. The work to part is the interface's, and a margin of under about 0.1 J/m² doesn't settle which would break first.", "run_times": ["search of a film's placings with PET-MAD (126 atoms): 52 s on 16 vCPUs (Intel Xeon).", "r²SCAN+rVV10 relaxation of a slab, 5 runs (36 to 126 atoms): 32 to 310 s each on 16 vCPUs (AMD EPYC)."]}